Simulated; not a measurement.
{"formula": "SnN2F4", "space_group": "P-1", "property": "spin–orbit splittings at the band edges", "method": {"name": "r²SCAN with spin–orbit coupling", "program": "dft", "known_error": "In our tests on 11 semiconductors with no atom heavier than tellurium, r²SCAN's split-off energies were typically 5% under the measured ones (in Carrier and Wei, arXiv:cond-mat/0403409), while its gaps are usually too narrow, and its spin splittings have had only one test against measurement (Sakano et al., arXiv:1205.3005)."}, "notes": ["The bands, and so the gap, were made self-consistent with spin–orbit coupling, with no atom moved.", "The crystal has an inversion, which with time reversal keeps every level twofold, so no band's spins are split.", "Coordinates of k are in the reciprocal axes of the conventional cell.", "The remaining notes are on the crystal's structure and ground state.", "The gap of a halide in r²SCAN+rVV10 is typically 25 to 35% too narrow, by our tests."], "structure": {"cell": {"a": 3.299, "b": 4.39, "c": 7.619, "alpha": 82.94, "beta": 88.68, "gamma": 89.61}, "sites": [["Sn", "1a", 0, 0, 0], ["N", "2i", 0.449, 0.6195, 0.494], ["F", "2i", 0.0066, 0.3712, 0.8455], ["F", "2i", 0.4919, 0.1358, 0.1343]], "relaxed_in": "r²SCAN+rVV10", "starting_structure": "a calculated one from the Alexandria database"}, "values": {"r²SCAN_gap_without_the_coupling_eV": 4.7, "r²SCAN_gap_with_the_coupling_eV": 4.7, "valence_top_at": "near k = (0.5, 0.5, 0.04)", "conduction_bottom_at": "Γ", "valence_spin_splitting_meV": 0, "valence_spin_splitting_coefficient_α_eV_Å": 0, "conduction_spin_splitting_meV": 0, "conduction_spin_splitting_coefficient_α_eV_Å": 0}, "ground_state": {"method": "r²SCAN+rVV10", "program": "dft", "energy_above_hull_meV_per_atom": 73, "magnetic_order": "none"}, "notes_on_the_results": {"notes": ["Without the coupling, neither edge is a threefold level that lies clear of the other bands, so no split-off energy is given."]}, "run_times": {"this_property": ["r²SCAN single point, 2 runs (7 atoms): 8 s (96 k-points) and 16 s (336 k-points) on 4 vCPUs (AMD EPYC).", "r²SCAN single point with band energies (7 atoms, 96 k-points, bands at 299 k-points): 8 s on 16 vCPUs (AMD EPYC).", "r²SCAN single point with band energies (7 atoms, 96 k-points, bands at 36 k-points): 12 s on 4 vCPUs (AMD EPYC).", "r²SCAN+SOC single point with band energies (7 atoms, 96 k-points, with a search for the band edges over many further k-points): 13 s on 16 vCPUs (AMD EPYC).", "Together these used 8.0 vCPU-minutes."]}}